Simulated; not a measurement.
{"formula": "Ba7Sn3O2", "space_group": "Cmmm", "property": "orbital make-up of the electronic states", "method": {"name": "r²SCAN, with Löwdin's projections of the states", "program": "our DFT code", "known_error": "In our tests on 61 crystals, our DFT code and VASP agreed within 0.05 eV on a centre and 1 point on a share nine times in ten, but another choice of orbitals often changes a share by 10 to 60% of itself, and typically moves a centre by 0.1 eV, or by 0.3 for an early metal's d and 0.7 for a metal's p."}, "notes": ["Our DFT code projects the states on free atoms' orbitals, made orthogonal by Löwdin's method, and our own script averages over energy, so counts and shares are approximate.", "A shell's centre is the mean energy of the middle 80% of its filled states, over all its element's atoms, and its marks are the means around their 10% and 90% points. Its count includes its share of the bonds, so a formally empty shell has one too.", "What a shell has below the lowest energy that is counted, as in the 2s bands of N, O and F, is left out, so its count can be short.", "Energies are from the Fermi level, and states are counted down to −12 eV, or −17 for Ba 5p and Sn 5s. A shell may have gaps between its marks, so its centre is a mean and needn't be a level. Weight in a distant band can pull a mark far out, and the centre too.", "Densities of states are of both spins, and are converged to about 5%, except beside narrow peaks and in dips. Those at the Fermi level are averaged over about 0.1 eV, so beside a steep edge they take in its tail.", "The rest of the states lies in shells that aren't named, such as most elements' outer s, or in no orbital, as between the atoms. Most metals' empty p shells aren't projected on, so their neighbours' counts and shares take in part of that weight.", "The empty d shell of Ba is projected on for the shares, and not for the counts.", "The d shell of Ba is wide enough to take in part of the neighbours' states, so its weight at the Fermi level can be too high.", "These states are calculated without spin–orbit coupling, which would split Ba 5p and Sn 5p."], "caution": "The crystal's structure or ground state is in some doubt; see the notes after the results.", "structure": {"cell": {"a": 5.536, "b": 27.269, "c": 5.331}, "sites": [["Ba", "2a", 0, 0, 0], ["Ba", "4i", 0, 0.204, 0], ["Ba", "4i", 0, 0.3989, 0], ["Ba", "4j", 0, 0.0998, 0.5], ["Sn", "2c", 0.5, 0, 0.5], ["Sn", "4j", 0, 0.3065, 0.5], ["O", "4i", 0, 0.1015, 0]], "relaxed_in": "r²SCAN", "starting_structure": "a calculated one from the Alexandria database"}, "values": {"filled_shells": {"Ba 5p": {"electrons_per_atom": 5.9, "centre_eV": -14.08, "lower_mark_eV": -14.6, "upper_mark_eV": -13.6}, "Sn 5s": {"electrons_per_atom": 1.7, "centre_eV": -6.47, "lower_mark_eV": -6.9, "upper_mark_eV": -6.0}, "Sn 5p": {"electrons_per_atom": 3.9, "centre_eV": -1.08, "lower_mark_eV": -1.8, "upper_mark_eV": -0.4}, "O 2p": {"electrons_per_atom": 5.3, "centre_eV": -3.7, "lower_mark_eV": -4.2, "upper_mark_eV": -3.1}}, "states_at_the_fermi_level_per_eV_per_atom": 0.21, "mean_states_per_eV_per_atom_in_ranges_from_the_fermi_level": {"−1.5 to 0 eV": 0.68, "−0.3 to 0 eV": 0.33, "0 to 0.3 eV": 0.31, "0 to 1.5 eV": 0.45}, "shares_at_the_fermi_level_percent": {"Sn 5p": 49, "Ba 5d": 42, "Sn 5s": 1, "the rest": 7}, "states_at_the_fermi_level_per_eV_per_atom_of_its_element": {"Ba 5d": 0.15, "Sn 5s": 0.011, "Sn 5p": 0.41, "O 2p": 0.004}}, "ground_state": {"method": "r²SCAN", "program": "our DFT code", "energy_above_hull_meV_per_atom": 88, "magnetic_order": "antiferromagnetic"}, "notes_on_the_results": {"notes": ["Within 1.5 eV of the Fermi level the density of states, per eV and atom and averaged over about 0.1 eV, is highest (0.98) at −0.75 eV. It stays above half of that from −1.73 to −0.58 eV, which reaches beyond those 1.5 eV. Within 1.5 eV of the Fermi level it is lowest (0.16) at +0.55 eV.", "The remaining notes are on the crystal's structure and ground state.", "DFT often gives a metal weak moments that the real one lacks, so this one's may not be real."]}, "run_times": {"this_property": ["Our DFT code, r²SCAN single point with density of states, 2 runs (24 atoms, 7×7×7 k-mesh, 12×12×12 k-mesh for the density of states, spin-polarised): 9.3 to 9.8 min each on 16 vCPUs (AMD EPYC).", "Of these, the runs added for the analysis of the shells (methods run: r²SCAN) used 2.5 vCPU-hours.", "Of these, the runs added for the analysis of the Fermi level (methods run: r²SCAN) used 2.6 vCPU-hours.", "A calculation may also rest on runs that weren't added for it."]}}